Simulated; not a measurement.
{"formula": "Ba3ZnSn3", "space_group": "C2/m", "property": "relaxed structure and formation energy", "method": {"name": "r²SCAN", "program": "dft", "known_error": "On alloys and other crystals with few anions or none in our tests, it missed measured formation enthalpies by 0.05 eV per atom and volumes by 1.5% on average. Its competing phases and elements may have used any of our builds. Put on one zero, their energies agreed within 0.13 meV per atom in nine of ten, but about one magnetic run in fifty ended in another state."}, "notes": ["A learned potential took the relaxation's first steps, and DFT finished it. No distortion of lower symmetry was looked for, except any that an order of spins or orbitals brings, so the crystal may be unstable against one.", "The values with spin–orbit coupling rest on a further run, with no atom moved. All the others leave it out.", "The hull is built from a list of measured and predicted phases of these elements, in the same method. Most of those were relaxed by a learned potential and then loosely by DFT, which in a few left the potential's cell as it was.", "A label such as Ba1 counts that element's sites, in the structure's order.", "The formation energy is relative to bcc Ba, hcp Zn and grey Sn.", "Our list of phases has no other structure of this formula, so none was compared.", "r²SCAN puts grey tin, the reference for Sn, about 0.1 eV per atom too far below white tin, the metal (against the real difference in Mehl et al., arXiv:2010.07168). So a metal's formation energy can be about 0.1 eV too high for each Sn atom, as our fit to measured intermetallics also finds, with a wide scatter. That changes its energy above the hull only where elemental Sn is a competing phase."], "caution": "Some of these results are doubtful; see the notes after them.", "values": {"formation_energy_eV_per_atom": -0.713, "energy_above_hull_meV_per_atom": 43, "cohesive_energy_eV_per_atom": 3.19, "band_gap_eV": 0.0, "states_at_fermi_level_per_eV_per_atom": 0.13, "unenhanced_sommerfeld_coefficient_mJ_per_K2_per_mol_of_atoms": 0.31, "density_g_per_cm3": 5.61, "volume_Å3_per_atom": 35.24, "magnetic_order": "none", "formation_energy_with_spin_orbit_eV_per_atom": -0.715, "band_gap_with_spin_orbit_eV": 0.0, "states_at_fermi_level_with_spin_orbit_per_eV_per_atom": 0.13, "dimensions_of_bonding": 3, "is_polar": false, "nearest_neighbours_Å": {"Zn–Sn": 2.81, "Sn–Sn": 2.99, "Ba–Sn": 3.51}, "neighbours": {"Ba1": "7 Sn at 3.51 to 3.92 Å, 4 Zn (2 at 3.53, 1 at 3.57 and 1 at 3.76 Å) and 4 Ba (1 at 4.24, 1 at 4.25 and 2 at 4.39 Å)", "Ba2": "7 Sn at 3.57 to 3.67 Å and 6 Ba at 4.00 to 4.57 Å", "Ba3": "6 Sn (1 at 3.59, 4 at 3.60 and 1 at 3.65 Å), 2 Zn at 3.87 Å and 6 Ba at 4.00 to 4.52 Å", "Zn": "4 Sn (1 at 2.81, 1 at 2.96 and 2 at 3.02 Å) and 6 Ba at 3.53 to 3.87 Å", "Sn1": "3 Zn (1 at 2.96 and 2 at 3.02 Å), 1 Sn at 3.09 Å and 6 Ba at 3.51 to 3.92 Å", "Sn2": "2 Sn at 2.99 and 3.00 Å (108° apart) and 7 Ba at 3.57 to 3.65 Å", "Sn3": "1 Zn at 2.81 Å, 1 Sn at 3.00 Å (Zn–Sn–Sn 117°) and 7 Ba at 3.60 to 3.67 Å"}, "lowest_mixture_of_other_formulas": [{"formula": "BaSn", "space_group": "Cmcm", "share_of_atoms": 0.571, "formation_energy_eV_per_atom": -0.846, "structure_is_from": "the Materials Project"}, {"formula": "BaZnSn", "space_group": "P6_3/mmc", "share_of_atoms": 0.429, "formation_energy_eV_per_atom": -0.636, "structure_is_from": "the Materials Project"}], "energy_above_that_mixture_meV_per_atom": 43}, "structure": {"cell": {"a": 12.202, "b": 5.261, "c": 16.556, "beta": 111.81}, "sites": [["Ba", "4i", 0.0401, 0, 0.3856], ["Ba", "4i", 0.0938, 0, 0.9209], ["Ba", "4i", 0.2493, 0, 0.2309], ["Zn", "4i", 0.2601, 0, 0.6002], ["Sn", "4i", 0.3635, 0, 0.4645], ["Sn", "4i", 0.3872, 0, 0.9222], ["Sn", "4i", 0.448, 0, 0.7624]], "relaxed_in": "r²SCAN", "before_relaxation": {"source": "a calculated one from the Alexandria database", "space_group": "C2/m", "cell": {"a": 12.308, "b": 5.265, "c": 16.633, "beta": 111.69}, "sites": [["Ba", "4i", 0.0381, 0, 0.385], ["Ba", "4i", 0.0953, 0, 0.9208], ["Ba", "4i", 0.2492, 0, 0.2309], ["Zn", "4i", 0.2587, 0, 0.6006], ["Sn", "4i", 0.3626, 0, 0.4641], ["Sn", "4i", 0.3876, 0, 0.9225], ["Sn", "4i", 0.4497, 0, 0.7627]]}}, "notes_on_the_results": {"notes": ["The states at the Fermi level are averaged over about 0.1 eV. Its bands overlap so little that this average may be what gives it most of them, so they and the Sommerfeld coefficient are only rough.", "The relaxed crystal is itself among the listed phases, one from Alexandria.", "No moments survive from a start with parallel spins.", "It has no gap, as the valence and conduction bands overlap, by at least 0.20 eV.", "With spin–orbit coupling it has no gap, as the valence and conduction bands overlap by at least 0.18 eV. Without it there is none, as they overlap by at least 0.20 eV. The two overlaps come from different k-points, so a change in them needn't all be the coupling's.", "Its bands, in r²SCAN, touch or overlap only slightly, and that functional can close a real gap."]}, "run_times": {"relaxation_and_ground_state": ["The learned potential PET-MAD, first guess at the structure, which DFT may not use (14 atoms): 18 s on 4 vCPUs (AMD EPYC).", "r²SCAN single point (14 atoms, 25 k-points, spin-polarised): 38 s on 4 vCPUs (Intel Xeon).", "r²SCAN single point, 2 runs (14 atoms, 100 k-points, light settings): 8 s (spin-polarised) and 14 s on 16 vCPUs.", "r²SCAN relaxation, 2 runs (14 atoms): 12 s (225 k-points, 2 steps) and 17 s (98 k-points, 7 steps) on 16 vCPUs (AMD EPYC).", "r²SCAN single point with band energies, 3 runs (14 atoms, 120 k-points): from 9 s (bands at 30 k-points) to 26 s (bands at 41 k-points) on 16 vCPUs, summing to 56 s.", "r²SCAN single point with density of states (14 atoms, 54 k-points, 432-point k-mesh for the density of states): 34 s on 16 vCPUs (Intel Xeon).", "r²SCAN+SOC single point with density of states (14 atoms, 54 k-points, 432-point k-mesh for the density of states): 2.3 min on 16 vCPUs (Intel Xeon).", "r²SCAN+SOC single point with band energies (14 atoms, 54 k-points, bands at 13 k-points): 25 s on 16 vCPUs (AMD EPYC).", "Together these used 85 vCPU-minutes."]}}